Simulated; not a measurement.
{"formula": "Co2Ir", "space_group": "Immm", "property": "magnetic moments under pressure", "method": {"name": "r²SCAN, from cells of slightly less and more volume with the shape and atoms relaxed, at 0 K", "program": "dft", "known_error": "In our tests of r²SCAN on three strongly magnetic metals, the net moment's fall with pressure was within 12% of the measured one in two of them, but three times too small in YFe₂, and in 29 crystals whose d ln m/d ln V was 1 or more, another meta-GGA found no magnetic order in half, and typically differed by a factor of two in the rest."}, "notes": ["The values leave out spin–orbit coupling.", "The remaining notes are on the crystal's structure and ground state.", "r²SCAN puts the magnetic metals Cr, Fe and Co too low in energy beside many of their compounds, so one that has been made can seem unstable, most of all where that element is among its competing phases.", "The magnetic orders were compared without spin–orbit coupling, which is strong on Ir, and can change which is lowest.", "r²SCAN can give a metal moments that are too large, or that the real one lacks, and can choose the wrong order."], "caution": "The crystal's structure or ground state is in some doubt; see the notes after the results.", "values": {"log_moment_slope_with_log_volume": 0.6, "hydrostatic_bulk_modulus_GPa": 225}, "structure": {"cell": {"a": 2.65, "b": 3.601, "c": 7.781}, "sites": [["Co", "4i", 0, 0, 0.3313], ["Ir", "2a", 0, 0, 0]], "relaxed_in": "r²SCAN", "starting_structure": "a calculated one from the Alexandria database"}, "ground_state": {"method": "r²SCAN", "program": "dft", "energy_above_hull_meV_per_atom": 54, "magnetic_order": "ferromagnetic"}, "notes_on_the_results": {"notes": ["With 2% less and more volume (steps of 0.02 in ln V), and the shape and atoms relaxed, in the same magnetic order, the pressure changes by +4.65 and −4.34 GPa, which is a bulk modulus of 225 GPa. Each 1% of volume changes a by 0.34%, b by 0.42% and c by 0.24%.", "The integral of the spin density's size, which is 1.78 μB per atom, changes by −1.26% when squeezed and by +1.16% when stretched, so d ln m/d ln V is 0.60. The net moment changes by −0.065 and +0.057 μB per formula unit.", "The remaining notes are on the crystal's structure and ground state.", "Another structure of this formula, one from Alexandria in space group Cm, lies 33 meV per atom below the crystal."]}, "run_times": {"this_property": ["r²SCAN relaxation in a fixed cell, 8 runs (3 atoms, 6,000 k-points, spin-polarised): from 21 s (1 step) to 43 s (3 steps) on 16 vCPUs (Intel Xeon), summing to 4.2 min."]}}